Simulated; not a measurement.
{"formula": "Y4FeSb", "space_group": "C2/c", "property": "magnetic ground state among collinear orders", "method": {"name": "r²SCAN", "program": "dft", "known_error": "On metals of V to Ni other than oxides and halides in our tests, it told rightly whether a magnet has a net moment or is an antiferromagnet in 82 of 96, made strong magnets' net moments 14% too large on average, and gave moments to 13 of 22 that have no magnetic order. Its competing phases and elements may have used any of our builds. Put on one zero, their energies agreed within 0.13 meV per atom in nine of ten, but about one magnetic run in fifty ended in another state."}, "notes": ["The moments are spins alone, and a site's is that within a sphere whose radius is about 0.4 of its atom's shortest bond.", "A label such as Y1 counts that element's sites, in the structure's order.", "The values with spin–orbit coupling rest on a further run, with no atom moved and the spins started along c. All the others leave it out.", "r²SCAN puts the magnetic metals Cr, Fe and Co too low in energy beside many of their compounds, so one that has been made can seem unstable, most of all where that element is among its competing phases.", "Plain r²SCAN's moments in the antiferromagnetic metals that we tested were about right where the measured ones are large, but 1 to 2 μB too high where those are about 2 μB or less. Plain r²SCAN also gives moments, small or large, to many metals that have no magnetic order."], "caution": "Some of these results are doubtful; see the notes after them.", "values": {"magnetic_order": "antiferromagnetic", "kind_of_order_is_decided_in_this_method": true, "net_moment_μB_per_formula_unit": 0.0, "site_moments_μB": {"Y1": [0.28, -0.28], "Y2": [0.26, -0.26], "Fe": [2.54, -2.54]}, "with_spin_orbit": {"sizes_of_spin_moments_μB": {"Y": 0.27, "Fe": 2.54}}, "without_it_on_the_same_k_points": {"sizes_of_spin_moments_μB": {"Y": 0.27, "Fe": 2.54}}, "list_of_orders": [{"order": "the ground state's order (spins opposed in none of the Fe–Fe pairs at 3.04 Å and all at 7.92 Å)", "energy_meV_per_magnetic_atom": -22}, {"order": "parallel spins on Fe", "energy_meV_per_magnetic_atom": 0}, {"order": "spins opposed in none of the Fe–Fe pairs at 3.04 Å and half at 7.92 Å", "energy_meV_per_magnetic_atom": 25}, {"order": "spins opposed in half of the Fe–Fe pairs at 3.04 Å and half at 7.92 Å", "energy_meV_per_magnetic_atom": 97}, {"order": "spins opposed in all of the Fe–Fe pairs at 3.04 Å and half at 7.92 Å", "energy_meV_per_magnetic_atom": 128}]}, "structure": {"cell": {"a": 8.991, "b": 13.46, "c": 6.124, "beta": 116.49}, "sites": [["Y", "8f", 0.1131, 0.1742, 0.0755], ["Y", "8f", 0.2181, 0.4295, 0.3257], ["Fe", "4e", 0, 0.9994, 0.25], ["Sb", "4e", 0, 0.6259, 0.25]], "relaxed_in": "r²SCAN", "starting_structure": "a calculated one from the Alexandria database"}, "ground_state": {"method": "r²SCAN", "program": "dft", "energy_above_hull_meV_per_atom": 104}, "notes_on_the_results": {"notes": ["By their coarse meshes of k-points, the list's energies can be several meV off.", "Spins are parallel out to 6.12 Å, and opposed in all of the Fe–Fe pairs at 7.90 Å and in all at 7.92 Å. The spins form alternating (010) layers, 6.7 Å apart.", "This is the lowest state found from 11 collinear starts. The list's distances and energies, per Fe, are from rougher runs with fewer k-points, on the structure relaxed from parallel spins. With the two compared states relaxed and with the full k-points, this state lies 27 meV per Fe below the state whose large Fe spins are parallel. The list leaves out further states, from +112 up."]}}